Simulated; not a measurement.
{"formula": "PdPtCuAl", "space_group": "Pmmm", "property": "Bader charges", "method": {"name": "r²SCAN, with Bader's analysis of the density", "program": "our DFT code", "known_error": "In our tests on over 100 crystals, our DFT code's and VASP's mean charges of an element differed by 0.01 e in the median, and by about 0.3 e at most, in perchlorates, where our DFT code's match a calculation with all the electrons."}, "notes": ["A Bader charge is not an oxidation state: in a salt it's usually smaller, and in an alloy it also counts how the atoms share the space.", "Our own script averages the atoms' charges, and gives any maximum of the density on a bond between two like atoms of a non-metal or metalloid to those atoms.", "Electrons between the atoms, as in an electride, count as an atom's unless the density has a maximum there.", "The values leave out spin–orbit coupling."], "structure": {"cell": {"a": 3.455, "b": 3.957, "c": 3.996}, "sites": [["Pd", "1a", 0, 0, 0], ["Pt", "1g", 0, 0.5, 0.5], ["Cu", "1f", 0.5, 0.5, 0], ["Al", "1d", 0.5, 0, 0.5]], "relaxed_in": "r²SCAN", "starting_structure": "a calculated one from the Alexandria database"}, "values": {"mean_charges_e": {"Pd": -0.77, "Pt": -1.44, "Cu": 0.2, "Al": 2.01}, "mean_basin_volumes_Å3": {"Pd": 17.2, "Pt": 20.9, "Cu": 10.9, "Al": 5.7}}, "ground_state": {"method": "r²SCAN", "program": "our DFT code", "energy_above_hull_meV_per_atom": 7, "magnetic_order": "none"}, "run_times": {"this_property": ["Our DFT code, r²SCAN single point with Bader charges (4 atoms, 3,696 k-points): 32 s on 4 vCPUs (AMD EPYC)."]}}